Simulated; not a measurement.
{"property": "hyperfine couplings of a paramagnetic defect, as ESR and ENDOR would see them", "host": "hafnon, HfSiO₄", "formula": "HfSiO4", "defect": "Ti on a site of Hf next to a vacancy of Hf", "symbol": "Ti_Hf–v_Hf", "charge": -1, "spin_S": "1/2", "method": "Every coupling is calculated by DFT, and not measured, in the plane-wave PAW program VASP 6.6.1 (a patched build), with the tensors as in Szász, Hornos, Marsman and Gali (Phys. Rev. B 88, 075202). Each is under its method's name: the screened hybrid HSE06; DD-PBE0, an unscreened hybrid with a share of 1/ε∞ = 0.269 of exact exchange (with ε∞ from r²SCAN in our DFT code); the meta-GGA r²SCAN; or the GGA PBEsol. With less exact exchange a trapped carrier tends to spread further. The cell has 180 sites, on r²SCAN's lattice from our DFT code, with the Γ point alone, a cutoff of 400 eV and the PAW files Hf_sv, O, Si_GW and Ti_sv. The starting structure and the spin came from an earlier search over sites, shapes and spins, in r²SCAN and HSE06 in our DFT code. HSE06 relaxed it at that spin, aiming at forces under 0.05 eV/Å. Each method was then made self-consistent at that one structure and spin, from HSE06's orbitals. The contact term includes VASP's perturbative term for the core's polarisation at O and Ti, which VASP finds with a GGA's potential in every method. It leaves out the frozen core's polarisation at Hf and Si. No quadrupole coupling is given for Hf, as the field gradient there depends too much on the PAW file or on spin–orbit coupling. The calculation is scalar-relativistic, with no spin–orbit coupling, and so has no g shift and no orbital term. It has no vibrations either. Nuclear spins, moments and abundances are from EasySpin's table, after Stone (IAEA INDC(NDS)-0658 and 0650).", "lab_check": "For nuclei other than transition-metal guests' own, the method passed its check against 73 measured couplings of 45 centres: HSE06's median error in a coupling's size was 7%, with 65 within 30%. DD-PBE0's was 7%, r²SCAN's 10% and PBEsol's 19%. HSE06's median error in 16 measured quadrupole couplings' sizes was 8%, and 58 of 71 centres had the point group of their source's model. Signs weren't checked, and many of the measured values were read from abstracts or from others' tables. Another 8 measured centres have no finished calculation.", "known_error": "In tests in HSE06 on a few centres, the largest coupling of the atom with the most spin changed by up to 7% in a cell twice as large (5 centres, in SiC, AlN, Si₃N₄ and HfO₂), by up to 3% with a higher cutoff and finer grids (9 centres), and by under 1% when relaxed further (10). In the first two of those tests, weaker couplings changed by up to 11% and 6%. All of those were at the Γ point. For five more centres in smaller cells of InGaZnO₄, In₂O₃ and ZnO, three of them at a mean-value point, the higher cutoff and finer grids changed none by over 4%. In narrower gaps the spin reaches further, and the errors are larger: for Se⁺ in Si, in PBEsol, 512 sites on a mesh changed the nearest Si's coupling by about 20%, and a weaker one by over a factor of two. Each PAW file was tested on a few small radicals or free ions, against all-electron X2C in PySCF in the same functional, with the coupling's operator by our own code. Each isotope below has VASP's error in a for the worst test with s-like spin, and for the worst with pure p or d spin, whose a comes from polarisation alone, where there was such a test. Those errors are percentages of the all-electron HSE06 value, and a positive one lies on the side away from zero. With p or d spin, much of r²SCAN's and PBEsol's difference from HSE06 in a is this error in the core's treatment, so b and the atoms' spins compare the functionals more fairly. The field gradients weren't tested in that way. Quadrupole couplings of B, Zn, Ga, Ge and In may be somewhat off. Searching 61 defects again, with three times the random moves, found a lower state at 7 of their 183 stable charges (4%).", "definitions": "Couplings are for H = S·A·I, with the state's whole spin S, and include the sign of the isotope's magnetic moment. The isotropic part a is the contact term. The axial part b is half of the dipolar principal value of largest size, so an axial tensor has a + 2b along its axis and a − b across it. At g = 2, 28.0 MHz splits a line by 1 mT. Vzz is the electric field gradient's principal value of largest size, and η is |Vxx − Vyy|/|Vzz|. In the methods other than HSE06, b and Vzz are from the principal values whose axes lie nearest to HSE06's. An atom's spin is the net spin, in electrons, of all the space that is nearer to it than to any other atom, so a vacancy's is shared among its neighbours. The parts by angular momentum are those within its PAW sphere, which misses much of a diffuse orbital and can take in some of a neighbour's. Places are in Å from the defect's middle. They and the axes are in the Cartesian frame of the primitive cell below. A small v is a vacancy.", "notes": ["In the search this charge was never the lowest, at any Fermi level in the gap, so it would be seen only out of equilibrium, as after light or irradiation."], "structure_in_HSE06": {"in_words": "One Ti lies on an 8-fold site of Hf, with 7 O at 1.81 to 2.15 Å. An 8-fold site of Hf is empty, 3.66 Å from the Ti. Of the host's other atoms, these have drawn together: O–O from 2.83 to 1.45 Å.", "atoms_as_element_x_y_z_spin": ["Ti 1.63 0.01 -0.83 0.00", "O -0.18 0.40 1.85 0.00", "O -0.15 -0.01 -1.17 0.00", "O 2.30 0.00 1.10 0.00", "O 3.69 0.00 -1.03 0.00", "O 1.63 2.04 -0.31 0.00", "O 1.61 -2.04 -0.33 0.00", "O 1.75 1.20 -2.59 0.00", "O -1.55 -2.09 0.37 0.87", "O 1.75 -1.22 -2.60 0.00", "O -3.78 -0.01 1.23 0.01", "O -1.66 2.20 0.51 0.00", "O -1.09 1.05 2.77 0.00", "O -2.86 -0.07 -1.24 0.02", "O -1.70 -1.47 3.00 0.00", "Si 1.70 -0.01 -3.67 0.00", "Si -1.53 -0.02 -2.09 0.00"]}, "spin_on_all_atoms_by_element": {"HSE06": {"Hf": -0.01, "O": 1.01, "Si": -0.01, "Ti": 0.0}, "DD-PBE0": {"Hf": -0.01, "O": 1.01, "Si": -0.01, "Ti": 0.0}, "r²SCAN": {"Hf": -0.01, "O": 1.02, "Si": -0.01, "Ti": 0.0}, "PBEsol": {"Hf": -0.01, "O": 1.01, "Si": -0.01, "Ti": 0.0}}, "isotopes": {"⁴⁷Ti": {"I": "5/2", "γ/2π_MHz/T": -2.404, "Q_barn": 0.302, "natural_abundance_percent": 7.44, "tests_on_radicals": {"with pure d spin": {"all_electron_a_in_HSE06_MHz": 54.8, "VASP's_error_percent": {"HSE06": 21, "r²SCAN": -7}}, "with s-like spin": {"all_electron_a_in_HSE06_MHz": -40.1, "VASP's_error_percent": {"HSE06": -18, "r²SCAN": 28, "PBEsol": -20}}, "VASP's_error_in_b_in_HSE06_percent": 6}}, "¹⁷O": {"I": "5/2", "γ/2π_MHz/T": -5.774, "Q_barn": -0.0256, "natural_abundance_percent": 0.038, "tests_on_radicals": {"with s-like spin": {"all_electron_a_in_HSE06_MHz": -275, "VASP's_error_percent": {"HSE06": 3, "r²SCAN": 15, "PBEsol": 6}}, "with pure p spin": {"all_electron_a_in_HSE06_MHz": -58.8, "VASP's_error_percent": {"HSE06": 5, "r²SCAN": 69, "PBEsol": 19}}, "VASP's_error_in_b_in_HSE06_percent": 2}}, "²⁹Si": {"I": "1/2", "γ/2π_MHz/T": -8.465, "natural_abundance_percent": 4.6832, "tests_on_radicals": {"with s-like spin": {"all_electron_a_in_HSE06_MHz": -416, "VASP's_error_percent": {"HSE06": 1, "r²SCAN": -5, "PBEsol": 2}}, "with pure p spin": {"all_electron_a_in_HSE06_MHz": -145, "VASP's_error_percent": {"HSE06": 3, "r²SCAN": -15, "PBEsol": 8}}, "VASP's_error_in_b_in_HSE06_percent": -1}}, "¹⁷⁷Hf": {"I": "7/2", "γ/2π_MHz/T": 1.728, "Q_barn": 3.37, "natural_abundance_percent": 18.6, "tests_on_radicals": {"with pure d spin": "none", "with s-like spin": {"all_electron_a_in_HSE06_MHz": 511, "VASP's_error_percent": {"HSE06": 10, "r²SCAN": 10, "PBEsol": 12}}, "VASP's_error_in_b_in_HSE06_percent": -7}}}, "about_the_shells": "No symmetry was imposed on the runs. The approximate point group has those of the crystal's operations that keep the nearby atoms within 0.07 Å (0.2 Å in a flexible network, if its bonds match), and the main spins and their couplings within 15%, in HSE06 or on a mesh if one was run. Spins and tensors are averaged over it, since the supercell and its k-point often have less symmetry than the defect. Where they split like nuclei by more than that, the group found is too low. A shell is the nuclei of one element that lie about as far from the defect's middle and whose principal values match within about 5% of the largest, by symmetry or by chance. Its values are their mean, and its place, neighbours and axis are those of one of them. Only the defect's own atoms, those with the most spin and the most strongly coupled are given, and none that lies nearly as close to the defect's image in the next cell. The values are for one frozen structure, whose spin can be gathered on fewer atoms than ESR finds. A real centre that hops or tunnels between like distortions shows their average, and one on another of the host's sites may differ.", "approximate_point_group": "C1", "shells": [{"nucleus": "⁴⁷Ti", "count": 1, "role": "the defect's own", "place_Å": "1.63 0.01 -0.83", "from_the_nearest_atom_with_the_most_spin_Å": 4.0, "neighbours": "7 O at 1.81 to 2.15 Å", "spin_on_each_atom": {"HSE06": 0.0, "DD-PBE0": 0.0, "r²SCAN": -0.001, "PBEsol": -0.001}, "isotropic_a_MHz": {"HSE06": -0.01, "DD-PBE0": -0.01, "r²SCAN": 0.01, "PBEsol": -0.01}, "core's_part_of_a_in_HSE06_MHz": -0.02, "axial_b_MHz": {"HSE06": -0.06, "DD-PBE0": -0.06, "r²SCAN": -0.06, "PBEsol": -0.04}, "principal_values_in_HSE06_MHz": [-0.13, 0.06, 0.05], "axis_of_b_in_HSE06": "0.76 0.57 -0.31", "quadrupole_coupling_eQVzz/h_MHz": {"HSE06": -50.6, "DD-PBE0": -50.8, "r²SCAN": -51.1, "PBEsol": -50.5}, "η_in_HSE06": 0.24}, {"nucleus": "¹⁷O", "count": 1, "role": "the one with the most spin in HSE06", "place_Å": "-1.55 -2.09 0.37", "neighbours": "1 Si at 1.69 Å and 1 Hf at 2.36 Å", "spin_on_each_atom": {"HSE06": 0.874, "DD-PBE0": 0.884, "r²SCAN": 0.784, "PBEsol": 0.615}, "spin_in_its_sphere_in_HSE06": {"s": 0.012, "p": 0.692}, "isotropic_a_MHz": {"HSE06": -42.5, "DD-PBE0": -43.9, "r²SCAN": -89.2, "PBEsol": -20.5}, "core's_part_of_a_in_HSE06_MHz": 109, "axial_b_MHz": {"HSE06": -130, "DD-PBE0": -131, "r²SCAN": -118, "PBEsol": -90.2}, "principal_values_in_HSE06_MHz": [-302, 88.7, 85.5], "axis_of_b_in_HSE06": "0.95 -0.29 0.14", "quadrupole_coupling_eQVzz/h_MHz": {"HSE06": -14.6, "DD-PBE0": -14.8, "r²SCAN": -12.9, "PBEsol": -9.25}, "η_in_HSE06": 0.37}, {"nucleus": "²⁹Si", "count": 1, "place_Å": "-1.63 -3.39 -0.71", "from_the_nearest_atom_with_the_most_spin_Å": 1.69, "neighbours": "4 O at 1.61 to 1.69 Å", "spin_on_each_atom": {"HSE06": -0.004, "DD-PBE0": -0.004, "r²SCAN": -0.008, "PBEsol": -0.004}, "spin_in_its_sphere_in_HSE06": {"s": -0.004, "p": -0.009, "d": 0.003}, "isotropic_a_MHz": {"HSE06": 32.8, "DD-PBE0": 32.9, "r²SCAN": 33.1, "PBEsol": 27.2}, "axial_b_MHz": {"HSE06": -1.06, "DD-PBE0": -1.06, "r²SCAN": -0.9, "PBEsol": -0.74}, "principal_values_in_HSE06_MHz": [34.3, 33.4, 30.7], "axis_of_b_in_HSE06": "0.20 0.57 0.80"}, {"nucleus": "¹⁷O", "count": 1, "place_Å": "0.39 -3.23 1.85", "from_the_nearest_atom_with_the_most_spin_Å": 2.69, "neighbours": "1 Si at 1.63 Å and 2 Hf at 2.11 to 2.33 Å", "spin_on_each_atom": {"HSE06": 0.038, "DD-PBE0": 0.036, "r²SCAN": 0.049, "PBEsol": 0.059}, "spin_in_its_sphere_in_HSE06": {"s": 0.001, "p": 0.034}, "isotropic_a_MHz": {"HSE06": -8.37, "DD-PBE0": -8.51, "r²SCAN": -10.4, "PBEsol": -5.58}, "core's_part_of_a_in_HSE06_MHz": 5.63, "axial_b_MHz": {"HSE06": -7.1, "DD-PBE0": -6.8, "r²SCAN": -8.88, "PBEsol": -9.7}, "principal_values_in_HSE06_MHz": [-22.6, -1.34, -1.19], "axis_of_b_in_HSE06": "0.61 -0.56 0.55", "quadrupole_coupling_eQVzz/h_MHz": {"HSE06": 3.05, "DD-PBE0": 3.04, "r²SCAN": 2.83, "PBEsol": 2.72}, "η_in_HSE06": 0.84}, {"nucleus": "¹⁷⁷Hf", "count": 1, "place_Å": "-1.65 -3.34 2.37", "from_the_nearest_atom_with_the_most_spin_Å": 2.36, "neighbours": "8 O at 1.97 to 2.36 Å", "spin_on_each_atom": {"HSE06": -0.008, "DD-PBE0": -0.008, "r²SCAN": -0.008, "PBEsol": -0.007}, "spin_in_its_sphere_in_HSE06": {"d": -0.007}, "isotropic_a_MHz": {"HSE06": -12.7, "DD-PBE0": -12.6, "r²SCAN": -12.8, "PBEsol": -11.2}, "axial_b_MHz": {"HSE06": -0.43, "DD-PBE0": -0.42, "r²SCAN": -0.47, "PBEsol": -0.48}, "principal_values_in_HSE06_MHz": [-13.5, -12.3, -12.1], "axis_of_b_in_HSE06": "-0.41 -0.47 0.78"}, {"nucleus": "¹⁷O", "count": 1, "place_Å": "-2.86 -0.07 -1.24", "from_the_nearest_atom_with_the_most_spin_Å": 2.9, "neighbours": "1 Si at 1.58 Å and 1 Hf at 2.00 Å", "spin_on_each_atom": {"HSE06": 0.022, "DD-PBE0": 0.02, "r²SCAN": 0.052, "PBEsol": 0.082}, "spin_in_its_sphere_in_HSE06": {"s": 0.001, "p": 0.02}, "isotropic_a_MHz": {"HSE06": -3.85, "DD-PBE0": -3.77, "r²SCAN": -7.88, "PBEsol": -4.17}, "core's_part_of_a_in_HSE06_MHz": 3.29, "axial_b_MHz": {"HSE06": -4.26, "DD-PBE0": -3.84, "r²SCAN": -8.88, "PBEsol": -12.9}, "principal_values_in_HSE06_MHz": [-12.4, 0.46, 0.36], "axis_of_b_in_HSE06": "-0.34 0.73 -0.60", "quadrupole_coupling_eQVzz/h_MHz": {"HSE06": -3.94, "DD-PBE0": -3.96, "r²SCAN": -3.44, "PBEsol": -3.13}, "η_in_HSE06": 0.55}, {"nucleus": "²⁹Si", "count": 1, "place_Å": "1.64 -3.22 0.80", "from_the_nearest_atom_with_the_most_spin_Å": 3.41, "neighbours": "4 O at 1.63 Å", "spin_on_each_atom": {"HSE06": -0.001, "DD-PBE0": -0.001, "r²SCAN": -0.001, "PBEsol": 0.0}, "isotropic_a_MHz": {"HSE06": 1.26, "DD-PBE0": 1.23, "r²SCAN": 1.77, "PBEsol": 1.81}, "axial_b_MHz": {"HSE06": -0.39, "DD-PBE0": -0.39, "r²SCAN": -0.36, "PBEsol": -0.28}, "principal_values_in_HSE06_MHz": [1.7, 1.61, 0.49], "axis_of_b_in_HSE06": "0.93 -0.35 0.10"}, {"nucleus": "²⁹Si", "count": 1, "place_Å": "-1.53 -0.02 -2.09", "from_the_nearest_atom_with_the_most_spin_Å": 3.21, "neighbours": "4 O at 1.58 to 1.66 Å", "spin_on_each_atom": {"HSE06": -0.001, "DD-PBE0": -0.001, "r²SCAN": -0.001, "PBEsol": -0.001}, "isotropic_a_MHz": {"HSE06": 1.14, "DD-PBE0": 1.01, "r²SCAN": 2.87, "PBEsol": 3.73}, "axial_b_MHz": {"HSE06": -0.37, "DD-PBE0": -0.37, "r²SCAN": -0.33, "PBEsol": -0.29}, "principal_values_in_HSE06_MHz": [1.59, 1.43, 0.41], "axis_of_b_in_HSE06": "-0.06 -0.64 0.77"}], "agreement_between_methods": {"about": "Each is against HSE06. The overlap is 1 − Σ|s − s′|/Σ(|s| + |s′|) over all atoms, and is 1 where their spins are the same. The counts and the mean are over the shells above that have a principal value of 5 MHz or more in HSE06, and the mean is of the changes' sizes, in the principal value whose axis lies nearest to that of HSE06's largest. DD-PBE0 has nearly HSE06's share of exact exchange in this host, so their agreement is little test.", "DD-PBE0": {"overlap_of_the_atoms'_spins": 0.99, "shells_with_the_same_sign_of_a": "5 of 5", "same_strongest_shell": true, "mean_change_in_the_largest_principal_value_percent": 2}, "r²SCAN": {"overlap_of_the_atoms'_spins": 0.91, "shells_with_the_same_sign_of_a": "5 of 5", "same_strongest_shell": true, "mean_change_in_the_largest_principal_value_percent": 29}, "PBEsol": {"overlap_of_the_atoms'_spins": 0.74, "shells_with_the_same_sign_of_a": "5 of 5", "same_strongest_shell": true, "mean_change_in_the_largest_principal_value_percent": 43}}, "host_crystal": {"space_group": "I4_1/amd", "primitive_cell_Å": ["3.2906 3.2906 2.9854", "-3.2906 -3.2906 2.9854", "3.2906 -3.2906 -2.9854"], "supercell_matrix": [[3, 1, 1], [-1, 0, 2], [-2, -3, -2]], "nearest_image_Å": 13.7}, "run_times": ["a rough start in PBEsol or PBEsol+U, an HSE06 relaxation, and the couplings in HSE06 and then in the three other methods, in VASP (179 atoms): 20,297 s on 16 vCPUs (AMD EPYC)."]}